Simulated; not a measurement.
{"formula": "TiCoSb", "space_group": "F-43m", "property": "band gap", "method": {"name": "HSE06, without phonons or spin–orbit coupling, but for the values that name the coupling", "program": "dft", "known_error": "In our tests on eight compounds of Cr, Fe, Co or Ni without moments, HSE06's gap was always wider than the measured one, by 0.5 to 2.3 eV, about as much as it lay above plain r²SCAN's."}, "notes": ["HSE06's band edges were sought on its k-mesh, at points where the ground state's bands lie at or near their edges, and where its own levels pointed to a narrower gap. So a place that symmetry doesn't fix is usually taken from those bands, and is only rough.", "The change that spin–orbit coupling makes to the gap is from HSE06 made self-consistent with it.", "Coordinates of k are in the reciprocal axes of the conventional cell."], "values": {"band_gap_eV": 1.41, "gap_type": "indirect", "valence_top_at": "Γ", "conduction_bottom_at": "X", "least_direct_gap_eV": 2.4, "least_direct_gap_at": "near k = (0.21, 0.21, 0)", "band_gap_with_spin_orbit_eV": 1.39, "least_direct_gap_with_spin_orbit_eV": 2.37}, "structure": {"cell": {"a": 5.853}, "sites": [["Ti", "4a", 0, 0, 0], ["Co", "4c", 0.25, 0.25, 0.25], ["Sb", "4b", 0.5, 0.5, 0.5]], "relaxed_in": "r²SCAN", "starting_structure": "a calculated one from the Materials Project"}, "ground_state": {"method": "r²SCAN", "program": "dft", "energy_above_hull_meV_per_atom": 0, "band_gap_eV": 1.2, "band_gap_with_spin_orbit_eV": 1.18, "magnetic_order": "none"}, "run_times": {"this_property": ["HSE06 single point with band energies, 2 runs (3 atoms): 4 s (4×4×4 k-mesh, bands at 1 k-point) and 37 s (7×7×7 k-mesh, bands at 5 k-points) on 16 vCPUs.", "HSE06+SOC single point with band energies (3 atoms, 4×4×4 k-mesh, bands at 1 k-point): 22 s on 16 vCPUs (AMD EPYC).", "Together these used 17 vCPU-minutes."]}}